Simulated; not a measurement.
{"formula": "MgSe", "space_group": "Pm-3n", "property": "effective masses", "method": {"name": "r²SCAN+rVV10 without spin–orbit coupling or phonons, as the bare bands' conductivity masses, averaged over each edge's carriers at 300 K", "program": "The DFT code and BoltzTraP2 26.3.1", "known_error": "In our tests against HSE06 with spin–orbit coupling, r²SCAN's mean masses were 8% off for the electrons of 12 semiconductors and 13% off for the holes of nine, which were mostly too light."}, "notes": ["The distance to the next band is the least at one k-point, among the states within 0.1 eV of the edge.", "Spin–orbit coupling splits a degenerate valence top, and in our tests on nine cubic crystals made the holes' density-of-states mass 1.8 times lighter.", "The remaining notes are on the crystal's structure and ground state.", "The gap in r²SCAN+rVV10 is typically 20 to 30% too narrow, by our tests."], "values": {"electron_mass_mₑ": 0.3, "electron_density_of_states_mass_mₑ": 0.29, "effective_density_of_conduction_states_at_300_K_per_cm3": 4e+18, "conduction_bottom_at": "Γ", "distance_to_the_next_conduction_band_eV": 1.39, "hole_mass_mₑ": 0.64, "hole_density_of_states_mass_mₑ": 8.1, "effective_density_of_valence_states_at_300_K_per_cm3": 5.8e+20, "valence_top_at": "Γ", "distance_to_the_next_valence_band_eV": 0.0}, "structure": {"cell": {"a": 7.28}, "sites": [["Mg", "6c", 0.25, 0, 0.5], ["Se", "6d", 0.25, 0.5, 0]], "relaxed_in": "r²SCAN+rVV10", "starting_structure": "a calculated one from the Alexandria database"}, "ground_state": {"method": "r²SCAN+rVV10", "program": "dft", "energy_above_hull_meV_per_atom": 147, "magnetic_order": "none"}, "notes_on_the_results": {"notes": ["Three bands meet at the valence top, to within 5 meV.", "The remaining notes are on the crystal's structure and ground state.", "The crystal lies 147 meV per atom above another structure of this formula, a measured one (COD 9008673) in space group Fm-3m."]}, "run_times": {"this_property": ["r²SCAN+rVV10 single point with band energies, 2 runs (12 atoms, 32 k-points): 7 s (bands at 1 k-point) and 8 s (bands at 14 k-points) on 4 vCPUs (AMD EPYC).", "r²SCAN+rVV10 single point with band energies, 5 runs (12 atoms, 32 k-points): from 11 s (bands at 175 k-points) to 34 s (bands at 320 k-points) on 16 vCPUs (AMD EPYC), summing to 98 s.", "BoltzTraP2, band interpolation and Boltzmann transport (12 atoms, 4 bands, 476 irreducible k-points): 9 s on 4 vCPUs (AMD EPYC).", "Together these used 28 vCPU-minutes."]}}